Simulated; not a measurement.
{"formula": "YSb", "space_group": "Fm-3m", "property": "the elastic constants, and the bulk, shear and Young's moduli, in a hybrid", "method": {"name": "small strains in a hybrid, starting from the crystal as relaxed in r²SCAN0", "program": "dft", "run_in": "r²SCAN0", "as_run": ["The DFT code strained the relaxed crystal in r²SCAN0. Its stresses are corrected for a coarse k-mesh by runs of r²SCAN. r²SCAN has next to no gap there, so that correction is rough. With unscreened exchange a metal's shear constants may be further off."], "in_general": "The crystal is strained slightly along each independent direction, in the hybrid that relaxed it and its own magnetic order. Each cell's atoms are relaxed on a coarse k-mesh, and r²SCAN's change of stress on a fine one corrects for that, except in a magnetic or correlated insulator, or where a strain nearly closes r²SCAN's gap. The moduli are Hill's means at 0 K. The DFT code relaxes the crystal and each strained cell's atoms, and gives the stresses. Our own scripts combine them and fit the constants."}, "caution": "Some of these results are doubtful; see the notes after them.", "structure": {"cell": {"a": 6.201}, "sites": [["Y", "4a", 0, 0, 0], ["Sb", "4b", 0.5, 0.5, 0.5]], "relaxed_in": "r²SCAN0", "starting_structure": "a measured one from the Crystallography Open Database"}, "values": {"bulk_modulus_in_GPa": 67, "shear_modulus_in_GPa": 45, "Young's_modulus_in_GPa": 110}, "notes_on_the_results": {"notes": ["The DFT code strained the relaxed crystal in r²SCAN0. Its stresses are corrected for a coarse k-mesh by runs of r²SCAN. r²SCAN has next to no gap there, so that correction is rough. With unscreened exchange a metal's shear constants may be further off.", "Elastic constants in GPa (atoms relaxed under strains of about 2%): C₁₁ = 158, C₁₂ = 20.8, C₄₄ = 33.5.", "A polycrystal, by Hill's mean: bulk modulus 66.5 GPa, shear modulus 44.8 GPa, Young's modulus 110 GPa, Poisson's ratio 0.22.", "With 1,000 k-points on the coarse mesh in place of 729, the bulk and shear moduli are 66.5 and 44.6 GPa, and single strains' stiffnesses move by up to 1%.", "Held at the hybrid's lattice and not its own, and with its atoms relaxed, r²SCAN gives a bulk modulus of 65.0 GPa and a shear modulus of 40.7 GPa."], "on_the_method": {"caveats": ["With 1,000 k-points on the coarse mesh in place of 729, the bulk and shear moduli are 66.5 and 44.6 GPa, and single strains' stiffnesses move by up to 1%."]}}, "run_times": {"this_calculation": ["r²SCAN relaxation in a fixed cell for the elastic constants (2 atoms, 19×19×19 k-mesh, 1 step): 6 s on 4 vCPUs (AMD EPYC).", "r²SCAN relaxation in a fixed cell for the elastic constants, 2 runs (2 atoms, 19×19×19 k-mesh, 1 step): 7 s each on 16 vCPUs (AMD EPYC).", "r²SCAN0 relaxation in a fixed cell for the elastic constants, 2 runs (2 atoms, 9×9×9 k-mesh, 1 step): 43 s to 2.5 min each on 16 vCPUs (AMD EPYC).", "r²SCAN single point for the elastic constants, 6 runs (2 atoms): from 2 s (9×9×9 k-mesh) to 16 s (19×19×19 k-mesh) on 4 vCPUs (AMD EPYC), summing to 41 s.", "r²SCAN0 single point for the elastic constants, 2 runs (2 atoms, 10×10×10 k-mesh): 36 s each on 16 vCPUs (AMD EPYC).", "Together these used 78 vCPU-minutes."]}}